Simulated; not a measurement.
{"step": "the O vacancy + H₂ → 2 H on its cations", "site": "a vacancy of O", "place": "5.0 Å into the amorphous Al₂SiO₅ from interface 1, the Ga face, (0001), of GaN under Al₂SiO₅", "stack": "Al₂SiO₅ on GaN(0001)", "series": ["the reactions of one O vacancy (at O248, a vacancy of O) in a stack of Al₂SiO₅ on GaN(0001), by the reagent", "the step the O vacancy + H₂ → 2 H on its cations, at the O vacancy of amorphous Al₂SiO₅ in a stack of Al₂SiO₅ on GaN(0001), by its depth at interface 1, the Ga face, (0001), of GaN under Al₂SiO₅"], "model": "The clean cell has 275 atoms and is 11.5 × 11.5 Å in the plane. It repeats 13 Å of GaN and 11 Å of amorphous Al₂SiO₅, with no vacuum. The cell is a periodic stack of 13 Å of GaN(0001), at its own r²SCAN lattice in the plane, and 11 Å of amorphous Al₂SiO₅, of about 2.8 g/cm³. The channel's two faces have 14 Ga–O, 7 N–Al, 5 N–Si, 3 N–H and 1 Ga–H bonds. The film has just enough oxygen to close every shell. The learned potentials NEP89 and PET-MAD melted the film and cooled it over about 110 ps, with restraints that kept the faces' chosen bonds, the layers and a small dipole, and kept it from crystallising. It was chosen from several such quenches for a clean gap and a weak field in the channel, in r²SCAN. r²SCAN made and undid 12 defects in it, to let it settle, and relaxed its atoms and its period. A real interface has many local structures, and this is only one model.", "method": "Plane-wave PAW DFT in our DFT code, with waves that fade out about a cutoff of 510 eV and end at 561, the one k-point (¼, ¼, ¼) and 0.01 eV of Gaussian smearing. A model of springs sketched routes for this step, with its possible partners and the sides from which they meet. PET-MAD and another learned potential followed those, and proposed 4 routes. The meta-GGA r²SCAN took a single point at each one's top, and relaxed the ends of each, with all atoms free in a fixed lattice. It ran a climbing-image nudged elastic band of five inner images on 3 of them, and the one with about the lowest top is given, with a preference for the named bonds and for low ends. That path dipped under an end, so it was run again from the dip. The screened hybrid HSE06 then relaxed that route's ends and band again. The values in the double range-separated hybrid HISS are single points on HSE06's structures. The values in r²SCAN+rVV10 and the GGA RPBE are single points on r²SCAN's structures. The periodic images of each stage's fitted dipole are removed by this study's own model of layered dielectrics. Every functional's start, top and end were solved with a search for lower electronic states. This is one step at one site of one model, and another mechanism can be lower. The energies have no vibrations, tunnelling or temperature.", "known_errors": "Against 10 measured activation energies of H₂'s reaction with dangling bonds and of the H's loss, with zero-point terms, HSE06 was 0.35 eV off on average (16% of their size). That missed our marks, but beat predicting no change between like cases. The others' mean misses were: HISS 0.36 eV (17%), r²SCAN 0.39 eV (18%). At the Si and Ge of a channel, its barriers counted from H₂ in the gas were on average 0.33 eV too low (21%), and its energies to free an H atom 0.48 eV too high (18%). Some of the measured barriers count from H₂ dissolved in the oxide, which could move that first error by 0.1 eV (6%) either way. Those are all in Si, SiGe, SiC or SiO₂, and no other material's, passivant's or step's energy was checked. In 162 cases drawn at random, a wider search from another seed found a top over 0.1 eV lower in r²SCAN for 11, by up to 1.05 eV (65% of its barrier). In 124 cases, VASP's r²SCAN barrier on the same structures differed by 0.01 eV on average (0.9%). A site alone was relaxed once from the clean stack's structure, with no search for lower forms. ", "notes": ["In HSE06 and r²SCAN an atom over 5 Å away moves by over 0.4 Å between the ends, so the energies may include a change in the stack itself."], "conventions": "The reaction energy is the end's less the start's. Each is this route's own local minimum, with the reactants or the products side by side, and their lowest form can lie well under it. Atoms keep their numbers in the clean stack, but for added ones and the site's own H, which follow those, and z runs across the layers. Each near atom is given in one periodic image, so a bond may cross the cell's edge. An IAO charge is an atom's charge in our DFT code's intrinsic atomic orbitals.", "bonds_in_HSE06": {"broken": ["O154–Al235", "O156–Al189", "Si199–Al222", "O219–Al232", "Al222–O267", "H276–H277"], "formed": ["Al178–O241", "O198–Al246", "Si199–H276", "O219–Al222", "Al222–H277"]}, "barrier_eV": {"HSE06": 1.8, "HISS": 1.94, "r²SCAN": 1.72, "r²SCAN+rVV10": 1.71, "RPBE": 1.7}, "reverse_barrier_eV": {"HSE06": 2.41, "HISS": 2.67, "r²SCAN": 2.37, "r²SCAN+rVV10": 2.34, "RPBE": 2.19}, "reaction_energy_eV": {"HSE06": -0.61, "HISS": -0.73, "r²SCAN": -0.65, "r²SCAN+rVV10": -0.64, "RPBE": -0.49}, "eV over the neutral site alone and H₂ in the gas": {"start": {"HSE06": 0.13, "HISS": 0.08, "r²SCAN": 0.06, "r²SCAN+rVV10": -0.06, "RPBE": 0.41}, "top": {"HSE06": 1.94, "HISS": 2.02, "r²SCAN": 1.78, "r²SCAN+rVV10": 1.65, "RPBE": 2.11}, "end": {"HSE06": -0.48, "HISS": -0.66, "r²SCAN": -0.59, "r²SCAN+rVV10": -0.7, "RPBE": -0.08}}, "agreement_of_the_functionals": {"spread_of_the_barrier": "0.24 eV, or 13% of HSE06's barrier", "all_give_the_reaction_energy_one_sign": true}, "paths": {"HSE06": {"distance_along_it_angstrom": [0.0, 0.1, 2.81, 4.36, 5.63, 6.41, 8.17], "uncorrected_energy_eV": [0.0, 0.0, 0.74, 1.81, 0.1, -0.24, -0.61], "lengths_angstrom": {"O154–Al235": [2.23, 2.22, 2.23, 2.23, 2.26, 2.3, 3.01], "O156–Al189": [2.14, 2.14, 2.16, 2.13, 2.28, 2.43, 2.94], "Al178–O241": [2.7, 2.7, 2.16, 2.02, 2.07, 2.08, 2.03], "O198–Al246": [3.03, 3.04, 3.03, 3.0, 2.99, 3.02, 2.09], "Si199–Al222": [2.4, 2.4, 2.52, 3.05, 3.43, 3.65, 3.96], "Si199–H276": [4.58, 4.56, 3.01, 2.02, 1.49, 1.49, 1.48], "Si199–H277": [5.26, 5.22, 3.63, 2.97, 3.58, 4.16, 4.84], "O219–Al222": [2.98, 2.97, 2.58, 1.92, 1.84, 1.82, 1.79], "O219–Al232": [2.04, 2.04, 2.69, 2.93, 2.94, 2.89, 2.77], "Al222–O267": [1.85, 1.85, 1.88, 1.98, 2.6, 3.03, 3.57], "Al222–H276": [3.48, 3.48, 2.26, 1.81, 2.23, 2.43, 2.8], "Al222–H277": [4.07, 4.05, 2.47, 1.78, 1.59, 1.58, 1.58], "Al271–H276": [4.49, 4.53, 3.87, 3.61, 3.29, 3.28, 3.23], "H276–H277": [0.75, 0.74, 0.74, 0.99, 2.42, 3.01, 3.77]}}, "r²SCAN": {"distance_along_it_angstrom": [0.0, 0.8, 1.82, 3.27, 4.9, 6.71, 8.49], "uncorrected_energy_eV": [0.0, 0.07, 0.17, 0.64, 1.72, -0.3, -0.65], "lengths_angstrom": {"O154–Al235": [2.21, 2.22, 2.2, 2.2, 2.18, 2.27, 3.0], "O156–Al189": [2.15, 2.15, 2.14, 2.15, 2.13, 2.42, 2.94], "Al178–O241": [2.68, 2.69, 2.63, 2.27, 2.06, 2.1, 2.02], "O198–Al246": [3.06, 3.05, 3.09, 3.1, 3.09, 3.06, 2.1], "Si199–Al222": [2.4, 2.4, 2.41, 2.48, 3.0, 3.65, 3.94], "Si199–H276": [4.58, 4.81, 3.95, 3.05, 2.04, 1.49, 1.48], "Si199–H277": [5.25, 4.68, 4.42, 3.7, 3.0, 4.19, 4.83], "O219–Al222": [2.97, 2.97, 2.91, 2.67, 1.93, 1.83, 1.8], "O219–Al232": [2.05, 2.06, 2.14, 2.62, 2.92, 2.89, 2.78], "Al222–O267": [1.85, 1.85, 1.85, 1.87, 1.98, 3.02, 3.54], "Al222–H276": [3.49, 3.82, 3.06, 2.3, 1.78, 2.4, 2.77], "Al222–H277": [4.07, 3.37, 3.16, 2.53, 1.79, 1.58, 1.58], "Al271–H276": [4.48, 4.7, 4.44, 3.93, 3.63, 3.31, 3.23], "H276–H277": [0.74, 0.74, 0.74, 0.74, 1.0, 3.01, 3.76]}}}, "hydrogen's_vibrations_in_r²SCAN": {"moving_atoms_with_all_others_held": ["H276", "H277"], "harmonic_modes_per_cm": {"start": [217, 297, 368, 438, 481, 4369], "top": ["847i", 762, 1079, 1291, 1535, 1693], "end": [664, 731, 865, 914, 1962, 2207], "H₂ in the gas": [4437]}, "zero_point_energy_to_add_eV": {"barrier": {"H": 0.012, "D": 0.008}, "top_over_H₂_in_the_gas": {"H": 0.12, "D": 0.08}, "reverse_barrier": {"H": -0.061, "D": -0.043}, "reaction_energy": {"H": 0.073, "D": 0.051}}}, "rates": {"about": "Estimates as (kT/h) exp(−barrier/kT), with any zero-point term above, and with no entropy or tunnelling. They are for atoms that already lie as at that end, so the supply of a reactant isn't in them. A barrier under 0.15 eV has none, nor has a path with no top between its ends, or an end that is held or that lies over a dip. The isotope ratio is from the harmonic partition functions of the modes above. An error of 0.1 eV is a factor of 18 at 125 °C, and of 6 at 400 °C.", "forward at 125 °C": {"log10_per_second": {"HSE06": -10.0, "HISS": -11.8, "r²SCAN": -9.0, "r²SCAN+rVV10": -8.9, "RPBE": -8.8}, "spread_in_decades": 3.0, "rate_over_that_with_D_for_every_moving_H": 2.0}, "forward at 400 °C": {"log10_per_second": {"HSE06": -0.4, "HISS": -1.5, "r²SCAN": 0.2, "r²SCAN+rVV10": 0.3, "RPBE": 0.3}, "spread_in_decades": 1.8, "rate_over_that_with_D_for_every_moving_H": 2.0}, "reverse at 125 °C": {"log10_per_second": {"HSE06": -16.8, "HISS": -20.1, "r²SCAN": -16.3, "r²SCAN+rVV10": -15.9, "RPBE": -14.0}, "spread_in_decades": 6.1, "rate_over_that_with_D_for_every_moving_H": 2.0}, "reverse at 400 °C": {"log10_per_second": {"HSE06": -4.4, "HISS": -6.4, "r²SCAN": -4.1, "r²SCAN+rVV10": -3.9, "RPBE": -2.8}, "spread_in_decades": 3.6, "rate_over_that_with_D_for_every_moving_H": 1.7}}, "electrons_in_HSE06": {"gap of GaN, eV": 3.21, "start": {"iao_charges": {"H276": 0.01, "H277": 0.01, "Si199": 1.32, "Al222": 0.97, "Al271": 1.38}, "localised orbitals over the valence edge of GaN": [{"eV": 0.66, "spin": "both", "filling": 1.0, "largest_shares": {"Si199": 0.28, "Al222": 0.25, "O225": 0.15, "O197": 0.1}}]}, "top": {"iao_charges": {"H276": 0.02, "H277": -0.16, "Si199": 1.2, "Al222": 1.19, "Al271": 1.38}, "localised orbitals over the valence edge of GaN": [{"eV": 2.01, "spin": "both", "filling": 1.0, "largest_shares": {"Si199": 0.25, "H277": 0.23, "H276": 0.18, "O225": 0.08}}]}, "end": {"iao_charges": {"H276": -0.19, "H277": -0.27, "Si199": 1.55, "Al222": 1.23, "Al271": 1.38}}}, "ends_in_HSE06": {"start": [{"atom": "H276", "bonds_angstrom": {"H277": 0.745}}, {"atom": "H277", "bonds_angstrom": {"H276": 0.745}}, {"atom": "Si199", "bonds_angstrom": {"O197": 1.583, "O225": 1.633, "O266": 1.705, "Al222": 2.397}, "bond_angles_degrees": [97.3, 103.2, 107.3, 108.6, 115.2, 125.2]}, {"atom": "Al222", "bonds_angstrom": {"O263": 1.759, "O267": 1.846, "O216": 1.852, "Si199": 2.397}, "bond_angles_degrees": [91.5, 92.2, 96.6, 111.5, 119.4, 135.9]}, {"atom": "Al271", "bonds_angstrom": {"O214": 1.76, "O202": 1.841, "O254": 1.915, "O240": 1.933, "O244": 2.006}}], "end": [{"atom": "H276", "bonds_angstrom": {"Si199": 1.476}}, {"atom": "H277", "bonds_angstrom": {"Al222": 1.58}}, {"atom": "Si199", "bonds_angstrom": {"H276": 1.476, "O197": 1.566, "O225": 1.604, "O266": 1.695}, "bond_angles_degrees": [100.9, 103.6, 106.3, 111.4, 115.6, 116.8]}, {"atom": "Al222", "bonds_angstrom": {"H277": 1.58, "O263": 1.762, "O216": 1.764, "O219": 1.795}, "bond_angles_degrees": [86.0, 100.8, 106.4, 106.8, 116.0, 138.6]}, {"atom": "Al271", "bonds_angstrom": {"O214": 1.759, "O202": 1.854, "O254": 1.912, "O240": 1.938, "O244": 2.011}}]}, "near_atoms_in_HSE06_angstrom": {"start": {"H277": [-0.81, -1.63, 1.62], "H276": [-0.38, -1.09, 1.32], "Al222": [0.05, 0.49, -1.75], "O263": [-1.11, -0.74, -1.27], "O216": [-0.25, 2.09, -0.86], "Al208": [1.33, 2.29, 0.07], "O202": [0.66, -2.7, -0.59], "Si199": [2.44, 0.66, -1.83], "O257": [0.28, 0.76, 2.95], "O219": [-2.74, 1.43, -1.31], "Al234": [-0.97, -2.6, -1.25], "Al230": [3.2, -0.13, 0.9], "O225": [2.56, 2.15, -1.16], "O267": [-0.12, 1.3, -3.4], "O266": [3.53, -0.27, -0.91], "Al223": [1.74, -3.24, 0.71], "Al229": [-1.28, 1.36, 3.32], "Al178": [-1.7, 2.88, -1.6], "Al232": [-2.83, -0.55, -1.78], "O237": [-2.9, 0.7, 2.84], "Al271": [1.54, -3.27, -2.1], "O217": [-0.74, -1.13, -3.9], "O197": [2.9, 0.56, -3.35], "H166": [-0.25, -1.49, 4.1], "O186": [1.47, -3.22, 2.61], "O259": [-2.61, -2.24, 2.86], "O240": [-0.26, -3.33, -2.8], "O210": [-1.98, 2.87, 2.8], "O214": [2.19, -2.18, -3.32], "O254": [2.86, -3.52, -0.74], "Al189": [-0.41, 0.26, -4.88], "O241": [-0.24, 5.01, -0.81], "O204": [-0.95, -4.28, 2.88], "O156": [-0.11, 2.26, -5.59], "Si272": [2.69, -3.27, -4.37], "O244": [2.16, -4.61, -3.46], "Al246": [-4.1, 4.94, -2.07], "Al235": [-2.13, 4.69, -4.72], "O198": [-4.79, -4.62, -4.13], "O154": [-2.83, -5.19, -5.79]}, "top, those over 0.1 Å from the start": {"H277": [0.0, 0.0, 0.0], "H276": [0.72, -0.01, -0.68], "Al222": [-0.74, 0.69, -1.47], "O263": [-1.56, -0.93, -1.38], "O216": [-0.12, 2.28, -0.83], "O202": [0.51, -2.71, -0.6], "Si199": [2.28, 0.58, -1.82], "O219": [-2.39, 1.66, -1.34], "Al234": [-1.12, -2.71, -1.3], "O267": [-0.25, 1.29, -3.29], "Al223": [1.62, -3.24, 0.7], "Al178": [-1.43, 3.31, -1.49], "Al232": [-3.23, -1.07, -1.99], "O197": [2.78, 0.5, -3.33], "O240": [-0.34, -3.4, -2.83], "O254": [2.76, -3.52, -0.71], "O241": [-0.38, 4.88, -0.76], "O198": [-4.83, -4.57, -4.0], "O154": [-2.95, -5.25, -5.77]}, "end, those over 0.1 Å from the start": {"H277": [-1.27, 0.59, 1.23], "H276": [1.18, -0.11, -1.56], "Al222": [-1.21, 0.71, -0.34], "O263": [-1.51, -0.9, -0.99], "O216": [-0.19, 2.11, -0.7], "O257": [0.34, 0.66, 3.01], "O219": [-2.54, 1.64, -1.11], "O225": [2.47, 2.06, -1.25], "O267": [0.17, 1.24, -3.59], "Al229": [-1.27, 1.29, 3.19], "Al178": [-1.41, 3.21, -1.53], "Al232": [-3.07, -0.95, -1.91], "O237": [-2.99, 0.71, 2.91], "O217": [-1.02, -1.27, -3.67], "O197": [2.93, 0.44, -3.36], "O240": [-0.27, -3.45, -2.81], "Al189": [-0.41, 0.0, -4.68], "O241": [-0.38, 4.79, -0.78], "O156": [-0.12, 2.76, -5.66], "Al246": [-4.15, 5.02, -2.24], "Al235": [-1.85, 4.48, -4.68], "O198": [-4.62, -5.12, -3.57], "O154": [-3.49, -5.18, -5.89]}}, "other_routes_in_r²SCAN": ["Its top lies 1.49 eV over the given one's, and in it Si199–O249 also breaks and O274–Si275 also forms.", "Its top lies 1.49 eV over the given one's, and in it Si199–O249 also breaks and O274–Si275 also forms."], "run_times": ["r²SCAN relaxation in our DFT code (275 atoms): 123 s on 16 vCPUs (AMD EPYC).", "r²SCAN single point with a search for lower states in our DFT code (275 atoms): 134 s on 16 vCPUs (AMD EPYC).", "sketches of the reaction's routes from a model of springs: 5 s on 2 vCPUs (AMD EPYC).", "searches for saddles and their ends with a learned potential, and not DFT (276 atoms): 81 s on one shared H100.", "r²SCAN single point in our DFT code, 4 runs (276 atoms): 53 to 160 s each on 16 vCPUs (AMD EPYC, Intel Xeon).", "r²SCAN relaxation of a reaction's end in our DFT code, 8 runs (276 atoms): 91 to 521 s each on 16 vCPUs (AMD EPYC, AMD EPYC 9755, Intel Xeon).", "search of the reaction's routes with the learned potential PET-MAD (276 atoms): 1,346 s on 16 vCPUs (AMD EPYC).", "r²SCAN elastic band in our DFT code (276 atoms): 3,589 s on 16 vCPUs (Intel Xeon 6975P-C).", "r²SCAN elastic band in our DFT code, 3 runs (276 atoms): 81 to 112 s each on one H100.", "r²SCAN relaxation of a reaction's end in our DFT code, 3 runs (274 to 276 atoms): 10 to 17 s each on one H100.", "r²SCAN single point with a search for lower states in our DFT code, 4 runs (274 to 276 atoms): 13 s each on one H100.", "HSE06 relaxation in our DFT code (275 atoms): 426 s on 16 vCPUs (AMD EPYC).", "HSE06 single point with a search for lower states in our DFT code (275 atoms): 43 s on one H200.", "HSE06 relaxation of a reaction's end in our DFT code, 3 runs (274 to 276 atoms): 17 to 29 s each on one H100.", "HSE06 elastic band in our DFT code (276 atoms): 167 s on one H100.", "HSE06 single point with a search for lower states in our DFT code, 4 runs (274 to 276 atoms): 39 to 40 s each on one H100.", "HISS single point with a search for lower states in our DFT code, 5 runs (274 to 276 atoms): 54 to 75 s each on one H100.", "RPBE single point with a search for lower states in our DFT code, 4 runs (274 to 276 atoms): 11 to 12 s each on one H100.", "RPBE single point with a search for lower states in our DFT code (275 atoms): 118 s on 16 vCPUs (AMD EPYC).", "r²SCAN+rVV10 single point with a search for lower states in our DFT code, 4 runs (274 to 276 atoms): 13 to 14 s each on one H100.", "r²SCAN+rVV10 single point with a search for lower states in our DFT code (275 atoms): 276 s on 16 vCPUs (Intel Xeon).", "r²SCAN displacements of hydrogen in our DFT code, 3 runs (276 atoms): 592 to 739 s each on 16 vCPUs (AMD EPYC 9755)."]}